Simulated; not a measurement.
{"step": "H2O* + Cl* → HCl* + OH*", "face": "ScSi(010)", "about": "Part of a network of reactions for the thermal atomic layer deposition of ScSi on itself. The slab was cut from the crystal at rev-vdW-DF2's lattice (a = 3.975, b = 9.870, c = 3.658 Å), and is 7.6 Å thick, with its lowest 50% of atoms held and Sc and Si outermost. In rev-vdW-DF2 it had the lowest surface energy of 26 endings of 9 low-index faces that aren't polar, each in its smallest cell, at chemical potentials midway between those of the film's equilibria with its two neighbouring solids. In rev-vdW-DF2's tests of this slab with Cl, CO and an adatom, a finer k-mesh than the energies' moved an energy of adsorption by up to 0.01 eV (0.6%), a wider cell (where the site was the same) by 0.007 eV (0.3%), and more held layers by 0.02 eV (1.1%), where the percentages are of those energies' mean size. Its low work function can bring the program's warning of density in the vacuum, but 7.5 Å more vacuum moved the energies of HN(CH₃)₂, CH₃ and Br by at most 0.001 eV (0.1% of their binding).", "method": "Plane-wave PAW DFT in our DFT code. rev-vdW-DF2 made the structures and vibrations, from starts that learned potentials proposed, and r²SCAN+rVV10, optB88-vdW and RPBE are single points on those structures. optB88-vdW is close kin to rev-vdW-DF2, so their agreement shows little, and RPBE has no dispersion, so it binds large fragments too weakly. A star marks what is adsorbed. Each fragment is alone in its cell on a clean face, where a film that grows is crowded and rough. Energies are electronic, with no zero-point energy unless they say so. The slab is Sc32Si32, with its lowest 32 atoms held, in a cell of 1.16 nm² by 25 Å, with a dipole correction. Its k-mesh is 2×2 shifted for structures and 3×3 for energies, which are extrapolated from a Gaussian smearing of 0.2 eV. Each energy had a search for lower electronic states. rev-vdW-DF2's also tested for a magnet, and the other methods have spin only where it found one. Reactants and products are each at their lowest found, and apart, from runs that aren't among those timed here.", "search": "The learned potential PET-MAD began 36 scans and 80 guesses with the bonds half made, and refined the lowest.", "known_errors": ["Against 9 binding energies of H, O and small molecules on Ru, Rh and Ir, derived from measurements, the mean absolute error was 0.33 eV (29% of the mean size) in rev-vdW-DF2, 0.49 (43%) in r²SCAN+rVV10, 0.33 (29%) in optB88-vdW and 0.29 (25%) in RPBE. In rev-vdW-DF2, all of them were too strong. RPBE's error is mostly that of NH₃ and two alkanes, which it binds too weakly or not at all. In rev-vdW-DF2, 7 differences between them of over 0.2 eV (0.61 on average) were 25% off, and 100% had the right sign. So rev-vdW-DF2 missed our pass mark (0.2 eV and 25%, with differences under 50% off and 85% right in sign). Trends between faces are barely tested. No measured case had a halogen, a precursor or a large ligand, or was on Mo or a compound.", "A random 162 steps were searched again on PET-MAD alone, about three times as hard and from another seed. In rev-vdW-DF2 its top was over 0.1 eV lower (about 14% of a typical barrier) in 24, and that much higher in 11. Only 10 of the lower ones were converged saddles that lead to the products, and those were at most 0.5 eV lower.", "As a test of the program alone, VASP made r²SCAN+rVV10 single points on the same structures for 1099 steps of smaller fragments without spin. Its barriers differed from our DFT code's by a mean 0.004 eV (0.6% of their mean size), and by at most 0.03."], "outcome": "Its barrier is unknown, which doesn't show that the step is slow. DFT converged no saddle on the lowest proposed path, and gave no sound estimate of its top.", "notes": ["HCl* has no energy, as it relaxed to Cl* + H*."], "run_times": ["a search for a fragment's poses with the learned potential PET-MAD (67 atoms): 180 s on 16 vCPUs (AMD EPYC).", "a search for a step's saddles with the learned potential PET-MAD (68 atoms): 2,752 s on 16 vCPUs (AMD EPYC).", "rev-vdW-DF2 search for a saddle and its ends in our DFT code, with the learned potential PET-MAD choosing the steps (68 atoms): 613 s on 16 vCPUs (Intel Xeon).", "rev-vdW-DF2 relaxation of a slab in our DFT code (64 atoms): 66 s on 16 vCPUs (Intel Xeon).", "rev-vdW-DF2 single point on a slab in our DFT code, with a search for lower electronic states, 2 runs (64 atoms): 26 to 242 s each on 16 vCPUs (AMD EPYC, Intel Xeon).", "r²SCAN+rVV10 single point on a slab in our DFT code, with a search for lower electronic states (64 atoms): 99 s on 16 vCPUs (AMD EPYC).", "optB88-vdW single point on a slab in our DFT code, with a search for lower electronic states (64 atoms): 34 s on 16 vCPUs (AMD EPYC).", "RPBE single point on a slab in our DFT code, with a search for lower electronic states (64 atoms): 48 s on 16 vCPUs (Intel Xeon).", "rev-vdW-DF2 relaxation of a held top in our DFT code, with the learned potential PET-MAD choosing the steps (68 atoms): 150 s on 16 vCPUs (Intel Xeon)."]}